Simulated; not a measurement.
{"formula": "Zr2Ir", "space_group": "I4/mcm", "property": "electron–phonon coupling and superconductivity", "method": {"name": "An attempt at harmonic phonons and their coupling to the electrons by linear response in r²SCAN, without spin–orbit coupling", "program": "dft", "known_error": "In our tests, several metals that have been made had an imaginary phonon in PBEsol, and of the 48 that didn't, three had one in r²SCAN."}, "notes": ["The remaining notes are on the crystal's structure and ground state.", "A real form can lie above another if it is made at high pressure or temperature. DFT can also misrank two forms, as r²SCAN puts rutile above anatase, and hcp Co above bcc."], "caution": "The crystal's structure or ground state is in some doubt; see the notes after the results.", "values": {"electron_phonon_coupling_lambda": null, "superconducting_temperature_K": null}, "structure": {"cell": {"a": 6.502, "c": 5.779}, "sites": [["Zr", "8h", 0.1735, 0.6735, 0], ["Ir", "4a", 0, 0, 0.25]], "relaxed_in": "r²SCAN", "starting_structure": "a calculated one from the Materials Project"}, "measured": ["The measured electron–phonon coupling is 0.83, by McMillan's formula, from the critical temperature, on a polycrystal (Mandal et al., arXiv:2106.00268, 2021).", "The measured superconducting critical temperature is 7.26 K, by heat capacity, on a polycrystal (Mandal et al., arXiv:2106.00268, 2021).", "The measured Sommerfeld coefficient is 17.4 mJ/K² per mole of formula units, by heat capacity, on a polycrystal (Mandal et al., arXiv:2106.00268, 2021).", "The coupling isn't measured directly. It is fitted to a tunnelling spectrum, or worked out from the critical temperature with an assumed Coulomb repulsion.", "A measured coefficient includes the enhancement of the electrons' mass by phonons and by spin fluctuations."], "ground_state": {"method": "r²SCAN", "program": "dft", "energy_above_hull_meV_per_atom": 33, "magnetic_order": "none"}, "notes_on_the_results": {"notes": ["No value is given. In r²SCAN it has an imaginary harmonic phonon, of 2.5i meV at q = (0.5, 0.5, 0) in the reciprocal axes of the cell that is given. The crystal may distort, or be held by its atoms' own motion, or the functional may be wrong. A mode this small can also come from too few k-points. In that phonon, Ir has 50% of the atoms' mean square displacement and Zr 50%. That displacement is 100% in the plane of a and b. Of the mean square motion between Ir and its nearest neighbours (Zr and Ir), 18% is along the bonds and the rest across them. Spin–orbit coupling is left out, which may matter with Ir.", "The remaining notes are on the crystal's structure and ground state.", "The crystal lies 33 meV per atom above another structure of this formula, one from Alexandria in space group Pnma."]}, "run_times": {"this_property": ["r²SCAN single point, 2 runs (6 atoms): 5 s (72 k-points) and 5 s (9×9×9 k-mesh) on 4 vCPUs.", "r²SCAN relaxation (6 atoms, 7×7×7 k-mesh, 2 steps): 5 s on 4 vCPUs (AMD EPYC 9R45).", "r²SCAN DFPT electron–phonon coupling with its ground state, Boltzmann resistivity and Eliashberg equations, completed despite an imaginary phonon (6 atoms, 432 k-points, 16-point q-mesh, 8,192-point fine k- and q-mesh): 62 min on 60 vCPUs (Intel Xeon).", "Together these used 62 vCPU-hours."]}}